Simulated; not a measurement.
{"material": "amorphous Zn₆₉Sn₂₄Al₇ oxide", "nominal_atomic_percent": {"Al": 3.08, "O": 56.04, "Sn": 10.55, "Zn": 30.33}, "how_its_cells_were_made": "The learned potential PET-MAD-S 1.6 cooled 6 melts of about 99 atoms (starting temperature 3100 to 3500 K) at 67 to 230 K/ps, with its pressure corrected to DFT's, to 45% of their starting temperature, and then to 300 K in a few ps. VASP, in r²SCAN+rVV10 without spin, then relaxed each glass's atoms and volume at 0 K. Springs kept the hot anions from pairing. So fast a quench leaves more disorder than a real glass has, and the composition may really crystallise or unmix.", "cell": "Number 4 of 6. One cell's values scatter about the glass's.", "atoms_in_the_cell": {"Al": 2, "O": 56, "Sn": 11, "Zn": 31}, "structure": {"method": "A learned potential's quench, last relaxed in r²SCAN+rVV10 by our DFT code.", "cubic_cell_side_angstrom": 10.545, "positions_angstrom": {"Al": [[2.24, 2.01, 4.17], [7.2, 8.78, 8.31]], "O": [[0.15, 1.59, 9.12], [1.34, 7.62, 3.67], [9.64, 5.47, 3.09], [0.34, 9.29, 9.29], [2.46, 4.76, 10.32], [2.59, 3.71, 4.69], [7.44, 6.84, 4.71], [2.98, 2.2, 2.39], [4.12, 7.2, 3.3], [3.04, 8.0, 8.63], [1.37, 3.84, 7.91], [4.37, 9.89, 2.25], [2.12, 5.3, 2.42], [7.56, 2.19, 0.47], [10.22, 3.86, 0.81], [8.74, 1.23, 7.08], [6.61, 2.11, 5.67], [7.43, 9.97, 1.97], [2.05, 8.37, 0.97], [10.46, 6.44, 5.88], [5.16, 4.57, 5.07], [4.3, 6.85, 0.42], [9.68, 0.81, 1.38], [8.31, 3.81, 8.97], [6.32, 2.27, 8.47], [5.68, 7.43, 7.26], [5.94, 10.19, 7.39], [2.42, 0.57, 0.4], [8.17, 9.08, 6.78], [0.6, 2.38, 3.35], [4.63, 2.97, 0.12], [2.77, 0.24, 8.1], [2.9, 6.08, 5.88], [6.1, 8.31, 9.7], [9.51, 7.74, 0.86], [8.16, 9.99, 9.4], [0.54, 9.22, 6.07], [1.26, 1.51, 5.76], [7.96, 3.26, 3.12], [8.75, 0.67, 4.33], [5.27, 5.05, 8.87], [5.15, 0.23, 10.25], [1.66, 10.42, 3.33], [3.74, 1.23, 4.96], [9.46, 3.67, 5.9], [9.31, 8.54, 3.82], [7.52, 5.0, 6.7], [5.82, 1.63, 2.65], [4.76, 4.54, 2.51], [3.21, 8.92, 5.34], [7.1, 5.19, 0.65], [6.24, 9.61, 4.68], [3.75, 2.76, 7.51], [6.65, 7.57, 1.84], [8.25, 7.4, 8.87], [10.37, 5.82, 8.75]], "Sn": [[3.52, 5.38, 3.97], [1.61, 7.58, 5.67], [2.8, 8.75, 2.87], [7.37, 8.43, 3.44], [4.24, 1.22, 1.18], [4.73, 7.0, 9.04], [7.94, 1.36, 2.42], [7.82, 3.04, 7.11], [7.42, 0.22, 5.96], [2.26, 9.54, 9.7], [6.46, 3.71, 9.98]], "Zn": [[3.62, 3.89, 9.06], [4.63, 1.0, 8.23], [2.44, 6.46, 0.78], [8.59, 4.54, 1.72], [7.72, 7.07, 0.21], [1.5, 1.89, 7.8], [6.07, 3.51, 3.52], [0.64, 4.41, 9.77], [2.32, 10.47, 6.15], [9.14, 9.63, 0.62], [10.06, 2.1, 4.99], [8.42, 5.65, 8.29], [5.42, 6.14, 1.78], [5.71, 9.14, 0.88], [0.55, 4.17, 2.64], [2.63, 4.2, 6.54], [0.06, 4.88, 7.0], [8.75, 5.21, 4.79], [4.98, 0.34, 3.88], [4.87, 8.88, 6.27], [3.21, 3.91, 1.39], [10.53, 10.01, 4.27], [10.29, 7.24, 2.6], [6.94, 0.82, 9.7], [1.06, 1.08, 1.79], [9.18, 7.86, 5.79], [9.77, 0.08, 8.36], [10.21, 7.55, 9.46], [6.08, 6.04, 5.96], [9.52, 2.31, 10.39], [4.73, 2.72, 5.83]]}}, "density": {"method": "The volume that VASP's r²SCAN+rVV10 gave after the learned potential's quench.", "known_error": "It was 4% from the measured density (root mean square) in 45 oxide glasses and dense films.", "g_per_cm3": 6.06}, "thermal_conductivity": {"method": "Calculated by the harmonic theory of Allen and Feldman, in r²SCAN+rVV10 without spin, by our plane-wave PAW DFT code. That relaxed the cell's atoms again at its volume, to 0.003 eV/Å, and found its force constants by perturbation theory, at 500 eV and Γ. They were interpolated to 4×4×4 wavevectors, with the long-ranged forces of the Born charges. A mode's diffusivity sums its couplings to the others by the heat flux, and we gave that sum's delta function a Gaussian's standard deviation of 1 meV, which is four spacings of the lower half of the modes. The modes have Bose–Einstein statistics, and the structure is frozen at every temperature. Anharmonicity, the long free paths of sound waves, any electrons' heat and a film's interfaces are left out.", "known_error": "It usually reads low, and it failed its check on films. For about 55 bulk oxide glasses at room temperature, it gave a median 0.8 of the measured value, and 0.65 to 1.1 for eight in ten. About a quarter of those were measured as diffusivities, which we multiplied by our own heat capacities. For 19 oxide and nitride films the median was 0.8 too, but that range was 0.5 to 1.6, and it predicted the changes between one laboratory's films no better than assuming none. In–Zn and In–Ga–Zn oxides read 0.45 to 0.75, and no oxide of Hf or Zr could be checked. Other temperatures are nearly unchecked, and the cold values can be much lower still, as Si₃N₄'s was at 100 K.", "at_300_k_w_per_m_k": 0.86, "along_x_y_and_z_at_300_k_w_per_m_k": [0.79, 0.995, 0.796], "by_temperature_w_per_m_k": {"100 K": 0.485, "150 K": 0.636, "200 K": 0.74, "250 K": 0.811, "300 K": 0.86, "400 K": 0.92, "500 K": 0.952, "600 K": 0.971}}, "dielectric_response": {"method": "Perturbation theory in r²SCAN+rVV10 by our DFT code, on a shifted 2×2×2 mesh, with the ions' part from the harmonic modes at Γ. One soft mode can dominate that part in a cell.", "known_error": "These weren't themselves checked against measurements. In 356 oxide cells both constants were a median 2% above those of a method in VASP, whose static constant erred by about 25% against measured oxides. That one was 1.6 to 1.8 times too high for five of nine films with much La or Zr, and only 0.4 to 0.6 of the four highest measured constants, those of Nb₂O₅, SrTa₂O₆, LaLuO₃ and a bismuth borate.", "electronic_dielectric_constant": 4.33, "static_dielectric_constant": 17.1, "mean_born_charges_e": {"Al": 3.12, "O": -2.08, "Sn": 3.93, "Zn": 2.15}}, "notes_on_the_results": {"remarks": ["1 of the 6 melts showed Bragg peaks at first, and ended amorphous only when cooled again, faster."]}, "run_times": ["r²SCAN+rVV10 relaxation, perturbation theory with a field and Allen–Feldman sums in our DFT code (100 atoms): 605 s on 16 vCPUs (AMD EPYC)."]}